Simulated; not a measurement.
{"formula": "K2ZnSi2O6", "space_group": "C222_1", "property": "large polarons", "method": {"name": "r²SCAN, by Fröhlich's model and Feynman's solution of it, from the band masses, the Born charges and the vibrations at Γ", "program": "dft", "known_error": "In our tests on six simple semiconductors and halides, the electrons' coupling lay within 20% of the value that follows from measurements in five (listed by Devreese, arXiv:cond-mat/0004497) and was half of it in CuCl (whose measured phonon we took from memory), and holes, edges of d or f bands and compounds of Pb, Bi or Po weren't tested."}, "notes": ["Masses are in electron masses, at the polar phonons' energy from each band edge, and α is the Fröhlich coupling. The model leaves out short-range forces, which can trap a carrier whatever its α.", "Here k is in the reciprocal vectors of the cell that is given.", "The remaining notes are on the crystal's structure and ground state.", "The gap in r²SCAN is typically 20 to 30% too narrow, by our tests."], "values": {"electron_frohlich_coupling": 3.4, "electron_polaron_binding_meV": 155, "electron_polaron_mass_m_e": 0.97, "hole_frohlich_coupling": null, "hole_polaron_binding_meV": null, "hole_polaron_mass_m_e": null, "mean_longitudinal_polar_phonon_meV": 44}, "structure": {"cell": {"a": 6.297, "b": 9.543, "c": 10.438}, "sites": [["K", "8c", 0.1089, 0.1736, 0.4248], ["Zn", "4b", 0, 0.8057, 0.25], ["Si", "8c", 0.1528, 0.4835, 0.637], ["O", "4a", 0.4844, 0, 0], ["O", "4b", 0, 0.451, 0.25], ["O", "8c", 0.1385, 0.0794, 0.8765], ["O", "8c", 0.2006, 0.3208, 0.6644]], "relaxed_in": "r²SCAN", "starting_structure": "a measured one from the Crystallography Open Database"}, "ground_state": {"method": "r²SCAN", "program": "dft", "energy_above_hull_meV_per_atom": 0, "magnetic_order": "none"}, "notes_on_the_results": {"notes": ["ε∞ is 2.55 and ε₀ is 7.48, and 1/ε∞ − 1/ε₀, as a mean over directions, is 0.257. The longitudinal polar modes that screen most lie between 14 and 132 meV. One mean stands for them only roughly.", "Electrons, at Γ: the conductivity mass is 0.46, and α uses ⟨√m⟩² = 0.46. Summed over the polar modes, α is 3.40, and with a mean phonon of 44 meV the length √(ħ/2mω) is 13.8 Å. The polaron is bound by 155 meV, and its mass is 0.97.", "Holes, at the zone-boundary point k = (0, 1, 0): the conductivity mass is 3.8, and α uses ⟨√m⟩² = 3.9. Summed over the polar modes, α is 9.83, and with a mean phonon of 44 meV the length √(ħ/2mω) is 4.7 Å. The polaron is bound by 573 meV, and its mass is 460. The polaron's binding and mass are unsure, since so strongly coupled a carrier may well trap itself and hop, which a large polaron's model doesn't describe. None of these numbers for the holes counts as a value, since in r²SCAN another valley at Γ, or a flat stretch of the band, lies within 0.05 eV of their edge, and the model leaves that out."]}, "run_times": {"this_property": ["r²SCAN DFPT Γ-point phonons, permittivity and Born charges with their ground state (22 atoms, 32 k-points, further k-points of its own for the field's response): 43 s on 16 vCPUs (AMD EPYC).", "r²SCAN single point with band energies, 2 runs (22 atoms, 32 k-points, bands at 56 k-points): 17 to 19 s each on 16 vCPUs (AMD EPYC).", "r²SCAN single point with band energies, 2 runs (22 atoms, 32 k-points, bands at 4 k-points): 14 s each on 4 vCPUs (AMD EPYC).", "Together these used 23 vCPU-minutes."]}}